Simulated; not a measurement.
{"formula": "Sc2AgSn", "space_group": "P4/mmm", "property": "electric field gradients and quadrupole couplings", "method": {"name": "r²SCAN", "program": "dft", "known_error": "In our tests on 74 crystals, none a known magnet or with a U, 83 quadrupole couplings lay typically 10% from the measured ones, but small ones can be far off, and in four salts with nearly degenerate d orbitals Fe's Mössbauer splittings were mostly 1.6 to 3 times too large."}, "notes": ["The gradients are for atoms at rest. Vzz is the tensor's principal value of largest size. A coupling is the size of eQVzz/h, for the isotope's tabulated quadrupole moment Q (Stone, IAEA, INDC(NDS)-0833, 2021).", "Spin–orbit coupling is left out, which can move the gradients at and beside Sn. In our tests it moved some heavy elements' by next to nothing, and Bi's in Bi₂Se₃ by over half.", "The gradients are those of the magnetic state, whose order, uneven filling of the orbitals or slight distortion can give a site a gradient or an asymmetry that the structure's symmetry forbids. Where it makes a site's atoms differ, the largest is given. An NQR line leaves out the hyperfine field of that order, which would split it.", "The remaining notes are on the crystal's structure and ground state.", "r²SCAN can give a metal moments that are too large, or that the real one lacks, and can choose the wrong order."], "caution": "Some of these results are doubtful; see the notes after them.", "structure": {"cell": {"a": 4.609, "c": 4.001}, "sites": [["Sc", "2e", 0, 0.5, 0.5], ["Ag", "1a", 0, 0, 0], ["Sn", "1c", 0.5, 0.5, 0]], "relaxed_in": "r²SCAN", "starting_structure": "a calculated one from the Alexandria database"}, "values": {"sites": {"Sc": {"Vzz_1e21_V_per_m2": 1.61, "asymmetry": 0.94, "Vzz_axis": "along c", "isotope": "45Sc", "quadrupole_coupling_size_MHz": 8.54, "highest_NQR_line_MHz": 1.66}, "Ag": {"Vzz_1e21_V_per_m2": -3.83, "asymmetry": 0.0}, "Sn": {"Vzz_1e21_V_per_m2": -10.3, "asymmetry": 0.0}}}, "ground_state": {"method": "r²SCAN", "program": "dft", "energy_above_hull_meV_per_atom": 86, "magnetic_order": "antiferromagnetic", "kind_of_order_is_decided_in_this_method": false}, "notes_on_the_results": {"notes": ["At Ag and Sn, a coarser mesh of k-points may change the gradient by up to a quarter, or by 0.04 × 10²¹ V/m² where it is small.", "Where the asymmetry is near 1, Vzz's sign and axis say little.", "The remaining notes are on the crystal's structure and ground state.", "The magnetic order is undecided, since the lowest states are too close to rank with confidence."]}, "run_times": {"this_property": ["r²SCAN single point with electric field gradients, 2 runs (8 atoms, spin-polarised): 23 s (1,152 k-points) and 64 s (2,268 k-points) on 16 vCPUs (Intel Xeon)."]}}